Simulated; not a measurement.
{"formula": "C14H14CdN4S2", "space_group": "P2_1/c", "property": "electric field gradients and quadrupole couplings", "method": {"name": "r²SCAN+rVV10", "program": "dft", "known_error": "In our tests on 74 crystals, 83 quadrupole couplings of various elements lay typically 10% from the measured ones, and within 25% four times in five, though small ones can be far off."}, "notes": ["The gradients are for atoms at rest. Vzz is the tensor's principal value of largest size. A coupling is the size of eQVzz/h, for the isotope's tabulated quadrupole moment Q (Stone, IAEA, INDC(NDS)-0833, 2021). A site's number counts its element's sites in the structure's order.", "Our tests had no ²H, and no ¹⁴N in a molecule. Where water or a CH₃, NH₃ or NH₄ group turns, a measured coupling is an average, and can be far smaller.", "The remaining notes are on the crystal's structure and ground state.", "The gap in r²SCAN+rVV10 is typically 20 to 30% too narrow, by our tests."], "caution": "Some of these results are doubtful; see the notes after them.", "structure": {"cell": {"a": 5.779, "b": 17.145, "c": 8.402, "beta": 109.51}, "sites": [["Cd", "2a", 0, 0, 0], ["C", "4e", 0.0913, 0.1249, 0.2981], ["C", "4e", 0.2051, 0.1774, 0.425], ["C", "4e", 0.458, 0.1733, 0.5067], ["C", "4e", 0.4559, 0.0634, 0.328], ["C", "4e", 0.4524, 0.0915, 0.9075], ["C", "4e", 0.4171, 0.6137, 0.0436], ["C", "4e", 0.4105, 0.73, 0.8584], ["N", "4e", 0.2135, 0.0689, 0.2481], ["N", "4e", 0.3368, 0.5778, 0.5348], ["H", "4e", 0.0978, 0.2223, 0.4587], ["H", "4e", 0.1045, 0.6273, 0.2692], ["H", "4e", 0.2205, 0.6065, 0.9841], ["H", "4e", 0.3591, 0.7022, 0.7342], ["H", "4e", 0.2409, 0.7503, 0.376], ["H", "4e", 0.4752, 0.2195, 0.1417], ["H", "4e", 0.4492, 0.5174, 0.2137], ["S", "4e", 0.1617, 0.112, 0.8261]], "relaxed_in": "r²SCAN+rVV10", "starting_structure": "a measured one from the Crystallography Open Database"}, "values": {"sites": {"Cd": {"Vzz_1e21_V_per_m2": 8.16, "asymmetry": 0.43}, "C1": {"Vzz_1e21_V_per_m2": 3.08, "asymmetry": 0.8}, "C2": {"Vzz_1e21_V_per_m2": 2.77, "asymmetry": 0.13}, "C3": {"Vzz_1e21_V_per_m2": 4.02, "asymmetry": 0.18}, "C4": {"Vzz_1e21_V_per_m2": 3.06, "asymmetry": 0.78}, "C5": {"Vzz_1e21_V_per_m2": -3.32, "asymmetry": 0.03}, "C6": {"Vzz_1e21_V_per_m2": 2.69, "asymmetry": 0.08}, "C7": {"Vzz_1e21_V_per_m2": 0.85, "asymmetry": 0.35}, "N1": {"Vzz_1e21_V_per_m2": -6.81, "asymmetry": 0.16, "Vzz_axis": "at 59° to its shortest bond (to C)", "isotope": "14N", "quadrupole_coupling_size_MHz": 3.37, "highest_NQR_line_MHz": 2.66}, "N2": {"Vzz_1e21_V_per_m2": -3.47, "asymmetry": 0.18, "Vzz_axis": "towards a neighbouring C", "isotope": "14N", "quadrupole_coupling_size_MHz": 1.72, "highest_NQR_line_MHz": 1.36}, "H1": {"Vzz_1e21_V_per_m2": 2.88, "asymmetry": 0.07, "isotope": "2H", "quadrupole_coupling_size_MHz": 0.199, "highest_NQR_line_MHz": 0.153}, "H2": {"Vzz_1e21_V_per_m2": 2.76, "asymmetry": 0.07, "isotope": "2H", "quadrupole_coupling_size_MHz": 0.19, "highest_NQR_line_MHz": 0.146}, "H3": {"Vzz_1e21_V_per_m2": 2.81, "asymmetry": 0.07, "isotope": "2H", "quadrupole_coupling_size_MHz": 0.195, "highest_NQR_line_MHz": 0.149}, "H4": {"Vzz_1e21_V_per_m2": 2.74, "asymmetry": 0.03, "isotope": "2H", "quadrupole_coupling_size_MHz": 0.189, "highest_NQR_line_MHz": 0.143}, "H5": {"Vzz_1e21_V_per_m2": 2.8, "asymmetry": 0.05, "isotope": "2H", "quadrupole_coupling_size_MHz": 0.194, "highest_NQR_line_MHz": 0.147}, "H6": {"Vzz_1e21_V_per_m2": 2.79, "asymmetry": 0.04, "isotope": "2H", "quadrupole_coupling_size_MHz": 0.193, "highest_NQR_line_MHz": 0.147}, "H7": {"Vzz_1e21_V_per_m2": 2.81, "asymmetry": 0.07, "isotope": "2H", "quadrupole_coupling_size_MHz": 0.194, "highest_NQR_line_MHz": 0.149}, "S": {"Vzz_1e21_V_per_m2": 20.8, "asymmetry": 0.21, "isotope": "33S", "quadrupole_coupling_size_MHz": 34.9, "highest_NQR_line_MHz": 17.6}}}, "ground_state": {"method": "r²SCAN+rVV10", "program": "dft", "energy_above_hull_meV_per_atom": 207, "magnetic_order": "none"}, "notes_on_the_results": {"notes": ["By Löwdin's projections, N1's p orbital along the axis of Vzz holds 1.59 electrons, and the two across it 1.19 each on average; N2's p orbital along the axis of Vzz holds 1.46 electrons, and the two across it 1.26 each on average. These counts move charge from anions to cations, so they compare only between sites with like neighbours, and to about 0.03 electron. In our tests such counts followed large changes of a gradient, but not always those of about 10%.", "Where the asymmetry is near 1, Vzz's sign and axis say little.", "The remaining notes are on the crystal's structure and ground state.", "Its volume ends 8% smaller than in the measured structure from which it began. The calculation leaves out thermal and zero-point expansion."]}, "run_times": {"this_property": ["r²SCAN+rVV10 single point with electric field gradients (70 atoms, 60 k-points): 25 s on 16 vCPUs (AMD EPYC).", "r²SCAN+rVV10 single point (70 atoms, 60 k-points): 41 s on 16 vCPUs (AMD EPYC).", "Together these used 18 vCPU-minutes."]}}